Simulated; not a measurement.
{"formula": "Ca3Ag2Sn", "space_group": "P-3m1", "property": "orbital make-up of the electronic states", "method": {"name": "r²SCAN, with Löwdin's projections of the states", "program": "our DFT code", "known_error": "In our tests on 61 crystals, our DFT code and VASP agreed within 0.05 eV on a centre and 1 point on a share nine times in ten, but another choice of orbitals often changes a share by 10 to 60% of itself, and typically moves a centre by 0.1 eV, or by 0.3 for an early metal's d and 0.7 for a metal's p."}, "notes": ["Our DFT code projects the states on free atoms' orbitals, made orthogonal by Löwdin's method, and our own script averages over energy, so counts and shares are approximate.", "A shell's centre is the mean energy of the middle 80% of its filled states, over all its element's atoms, and its marks are the means around their 10% and 90% points. Its count includes its share of the bonds, so a formally empty shell has one too.", "Energies are from the Fermi level, and states are counted down to −12 eV, or −17 for Sn 5s and Sn 5p. A shell may have gaps between its marks, so its centre is a mean and needn't be a level. Weight in a distant band can pull a mark far out, and the centre too.", "Densities of states are of both spins, and are converged to about 5%, except beside narrow peaks and in dips. Those at the Fermi level are averaged over about 0.1 eV, so beside a steep edge they take in its tail.", "The rest of the states lies in shells that aren't named, such as most elements' outer s, or in no orbital, as between the atoms. Most metals' empty p shells aren't projected on, so their neighbours' counts and shares take in part of that weight.", "The empty d shell of Ca is projected on for the shares, and not for the counts.", "The d shell of Ca is wide enough to take in part of the neighbours' states, so its weight at the Fermi level can be too high.", "These states are calculated without spin–orbit coupling, which would split Sn 5p."], "structure": {"cell": {"a": 5.269, "c": 12.967}, "sites": [["Ca", "2c", 0, 0, 0.247], ["Ca", "2d", "1/3", "2/3", 0.0802], ["Ca", "2d", "1/3", "2/3", 0.5813], ["Ag", "1a", 0, 0, 0], ["Ag", "1b", 0, 0, 0.5], ["Ag", "2d", "1/3", "2/3", 0.8335], ["Sn", "2d", "1/3", "2/3", 0.3282]], "relaxed_in": "r²SCAN", "starting_structure": "a calculated one from the Alexandria database"}, "values": {"filled_shells": {"Ag 4d": {"electrons_per_atom": 9.9, "centre_eV": -4.95, "lower_mark_eV": -5.2, "upper_mark_eV": -4.7}, "Sn 5s": {"electrons_per_atom": 1.7, "centre_eV": -7.22, "lower_mark_eV": -7.7, "upper_mark_eV": -4.2}, "Sn 5p": {"electrons_per_atom": 4.2, "centre_eV": -1.7, "lower_mark_eV": -3.8, "upper_mark_eV": -0.7}}, "states_at_the_fermi_level_per_eV_per_atom": 0.3, "mean_states_per_eV_per_atom_in_ranges_from_the_fermi_level": {"−1.5 to 0 eV": 0.48, "−0.3 to 0 eV": 0.19, "0 to 0.3 eV": 0.4, "0 to 1.5 eV": 0.45}, "shares_at_the_fermi_level_percent": {"Ca 3d": 49, "Sn 5p": 10, "Ag 4d": 2, "Sn 5s": 1, "the rest": 38}, "states_at_the_fermi_level_per_eV_per_atom_of_its_element": {"Ca 3d": 0.29, "Ag 4d": 0.019, "Sn 5s": 0.024, "Sn 5p": 0.18}}, "ground_state": {"method": "r²SCAN", "program": "our DFT code", "energy_above_hull_meV_per_atom": 38, "magnetic_order": "none"}, "notes_on_the_results": {"notes": ["Within 1.5 eV of the Fermi level the density of states, per eV and atom and averaged over about 0.1 eV, is highest (0.90) at −1.30 eV. It stays above half of that from −1.58 to −0.73 eV, which reaches beyond those 1.5 eV. Within 1.5 eV of the Fermi level it is lowest (0.17) at −0.20 eV."]}, "run_times": {"this_property": ["Our DFT code, r²SCAN single point with density of states, 2 runs (12 atoms, 192 k-points, 1,125-point k-mesh for the density of states): 23 to 24 s each on 16 vCPUs (AMD EPYC).", "Of these, the runs added for the analysis of the shells (methods run: r²SCAN) used 6.1 vCPU-minutes.", "Of these, the runs added for the analysis of the Fermi level (methods run: r²SCAN) used 6.4 vCPU-minutes.", "A calculation may also rest on runs that weren't added for it."]}}